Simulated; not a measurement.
{"formula": "Li8SiO6", "space_group": "P6_3cm", "property": "surface energy and band edges", "of": {"face": "(1 1 -2 0)", "termination": "O, with 3 Li (out of Li3O) at 0.51 Å and Li2O2 at 0.75 Å beneath it as cut"}, "method": {"name": "r²SCAN on a slab, with HSE06 for the band edges that are marked so", "program": "dft", "known_error": "In our tests on ten faces, ionisation energies were on average 0.4 eV off in HSE06 and 0.8 in r²SCAN, and up to 1.1 and 1.7 too low (MgO), and seven faces' affinities 0.3 and 0.4 eV off on average, and up to 0.9 and 1.2; the surface energy is untested."}, "notes": ["The band edges are the crystal's own, and leave out the face's states in the gap.", "The cut isn't flat, but goes round some atoms.", "The cut breaks 24.3 Li–O (1.91 to 2.14 Å) bonds per nm², for the two new faces together.", "The slab is bare and stoichiometric. A learned potential (PET-OMat) chose its cut and starting positions, from which r²SCAN relaxed it, with its middle held. A reconstruction may have been missed.", "The remaining notes are on the crystal's structure and ground state.", "The gap in r²SCAN is typically 20 to 30% too narrow, by our tests."], "caution": "Some of these results are doubtful; see the notes after them.", "values": {"surface_energy_J_per_m2": 1.06, "ionisation_energy_eV": 5.32, "electron_affinity_eV": -0.08, "ionisation_energy_hse06_eV": 6.1, "electron_affinity_hse06_eV": -0.36, "gap_at_face_eV": 2.66, "filled_surface_states_above_valence_top_eV": 1.1, "empty_surface_states_below_conduction_bottom_eV": 1.64, "tensile_surface_stress_averaged_over_directions_N_per_m": 0.9, "outer_atoms_move_out_from_slab_middle_A": {"O": -0.01}}, "structure": {"cell": {"a": 5.389, "c": 10.572}, "sites": [["Li", "4b", "1/3", "2/3", 0], ["Li", "6c", 0.3087, 0, 0.1416], ["Li", "6c", 0.3931, 0, 0.7822], ["Si", "2a", 0, 0, 0.4122], ["O", "2a", 0, 0, 0.2545], ["O", "4b", "1/3", "2/3", 0.1921], ["O", "6c", 0.2887, 0, 0.9587]], "relaxed_in": "r²SCAN", "starting_structure": "a measured one from the Crystallography Open Database", "slab": {"atoms": 180, "thickness_A": 16.2, "surface_cell": {"a": 9.33, "b": 10.57, "gamma": 90.0}}}, "ground_state": {"method": "r²SCAN", "program": "dft", "energy_above_hull_meV_per_atom": 0, "magnetic_order": "none"}, "notes_on_the_results": {"notes": ["Those differ slightly, which adds to the error of any difference between the runs, and can by itself fail a check."]}, "run_times": {"this_property": ["The learned potential PET-OMat, first guess at the structure, which DFT may not use (30 atoms): 9 s on 4 vCPUs (AMD EPYC).", "The learned potential PET-OMat, screening and relaxations of candidate slabs, 7 runs: from 9 s (at most 128 atoms) to 10 min (at most 200 atoms, 5 faces) on 16 vCPUs, summing to 31 min.", "r²SCAN single point (60 atoms, 16 k-points, cell with vacuum): 62 s on 4 vCPUs (AMD EPYC).", "r²SCAN single point (60 atoms, 121 k-points, cell with vacuum): 68 s on 16 vCPUs (AMD EPYC).", "r²SCAN single point, 5 runs (30 atoms): from 9 s (48 k-points) to 26 s (56 k-points) on 4 vCPUs (AMD EPYC), summing to 71 s.", "r²SCAN single point, 15 runs: from 12 s (90 atoms, 6 k-points, cell with vacuum) to 4.6 min (150 atoms, 44 k-points, cell with vacuum) on 16 vCPUs, summing to 21 min.", "r²SCAN relaxation in a fixed cell, 6 runs (cell with vacuum): from 18 s (90 atoms, 6 k-points, 4 steps) to 2.2 min (270 atoms, 4 k-points, 5 steps) on 16 vCPUs, summing to 5.7 min.", "r²SCAN single point with band energies, 3 runs (cell with vacuum): from 68 s (150 atoms, 8 k-points, bands at 18 k-points) to 3.5 min (270 atoms, 4 k-points, bands at 12 k-points) on 16 vCPUs (AMD EPYC), summing to 6.5 min.", "r²SCAN single point with band energies (30 atoms, 32 k-points, bands at 1 k-point): 8 s on 4 vCPUs (AMD EPYC).", "HSE06 single point with band energies (30 atoms, 32 k-points, bands at 1 k-point): 15 s on 16 vCPUs (AMD EPYC).", "HSE06 single point, 3 runs (cell with vacuum): from 62 s (90 atoms, 6 k-points) to 3.0 min (180 atoms, 2 k-points) on 16 vCPUs (AMD EPYC), summing to 5.9 min.", "Together these used 19 vCPU-hours.", "These runs were for 6 cuts of its faces together."]}}